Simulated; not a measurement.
{"series": "AlCl3F* → AlCl3* + F* on Al₃Ta(110)", "what_changes": "the layer that covers the face", "about": "These values are gathered from the members' own records, and the series may have further members that aren't given here. A pair of members is compared in the methods that have both. The methods disagree on it if two put it in opposite orders, each by more than any stated margin, and it's otherwise too close to tell if one is within that margin. Signs are counted likewise. A percentage is null where the mean size is within the margin. Agreement between methods doesn't show that they're right.", "quantities": [{"quantity": "the top above the reactants, in eV", "methods_and_checks": ["Plane-wave PAW DFT. rev-vdW-DF2 made the structures and vibrations, from starts that learned potentials proposed, and r²SCAN+rVV10, optB88-vdW and RPBE are single points on those structures. optB88-vdW is close kin to rev-vdW-DF2, so their agreement shows little. RPBE has no dispersion, so it binds large fragments too weakly, to the slab and to each other. A star marks what is adsorbed. Energies are electronic, with no zero-point energy unless they say so. PET-MAD ran with D3 dispersion. A covered cell keeps its whole layer, and no barrier to getting through that is counted. Against 15 barriers of small molecules on Ru, Rh, Ir and NiAl, derived from measurements (three are those of functionals that match molecular beams, one of them RPBE), the mean absolute error was 0.41 eV (46% of the mean size) in rev-vdW-DF2, 0.50 (55%) in r²SCAN+rVV10, 0.35 (39%) in optB88-vdW and 0.16 (18%) in RPBE. On average rev-vdW-DF2 put the 7 from the gas 0.56 eV (77%) too low, the 5 splittings on the surface 0.29 eV (31%) too low and the 3 recombinations 0.28 eV (22%) too high. In rev-vdW-DF2, 29 differences between them of over 0.2 eV (0.87 on average) were 58% off, and 86% had the right sign. So rev-vdW-DF2 missed our pass mark (0.2 eV and 25%, with differences under 50% off and 85% right in sign). RPBE met it. Trends between faces are barely tested. No measured case had a halogen, a precursor or a large ligand, or was on Mo or a silicide. That check is of clean faces. Among spectators only two values were checked, water's binding among O on Ru and CO's barrier to burning among O on Rh (with 0.44 of a layer, against the measured 0.5), and the mean absolute error was 0.18 eV (20% of the mean size) in rev-vdW-DF2, 0.33 (37%) in r²SCAN+rVV10, 0.18 (21%) in optB88-vdW and 0.27 (30%) in RPBE. These are too few for a pass."], "members": [{"member": "none", "rev-vdW-DF2": 0.34, "r²SCAN+rVV10": 0.4, "optB88-vdW": 0.34, "RPBE": 0.26}, {"member": "F*, 12 in the cell, or 8.6 a nm²", "note": "On the lowest proposed path DFT couldn't converge this step's saddle, so the barrier is only an estimate, which may be too high or too low. Its own record lists doubts.", "r²SCAN+rVV10": 1.99, "optB88-vdW": 1.85, "RPBE": 1.81}]}]}